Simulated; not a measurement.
{"formula": "TiNiCuAl", "space_group": "F-43m", "property": "relaxed structure and formation energy", "method": {"name": "r²SCAN", "program": "dft", "known_error": "On alloys and other crystals with few anions or none in our tests, it missed measured formation enthalpies by 0.05 eV per atom and volumes by 1.5% on average. Its competing phases and elements may have used any of our builds. Put on one zero, their energies agreed within 0.13 meV per atom in nine of ten, but about one magnetic run in fifty ended in another state."}, "notes": ["A learned potential took the relaxation's first steps, and DFT finished it. No distortion of lower symmetry was looked for, except any that an order of spins or orbitals brings, so the crystal may be unstable against one.", "The hull is built from a list of measured and predicted phases of these elements, in the same method. Most of those were relaxed by a learned potential and then loosely by DFT, which in a few left the potential's cell as it was.", "In our tests the cohesive energies of 22 transition metals missed by 0.4 eV per atom on average, and a compound carries its elements' errors in proportion.", "The states at the Fermi level are averaged over about 0.1 eV.", "The formation energy is relative to ω-Ti (lower in r²SCAN than its usual form), ferromagnetic fcc Ni, fcc Cu and fcc Al.", "Our list of phases has no other structure of this formula, so none was compared."], "values": {"formation_energy_eV_per_atom": -0.502, "energy_above_hull_meV_per_atom": 0, "cohesive_energy_eV_per_atom": 4.71, "band_gap_eV": 0.0, "states_at_fermi_level_per_eV_per_atom": 0.45, "unenhanced_sommerfeld_coefficient_mJ_per_K2_per_mol_of_atoms": 1.06, "density_g_per_cm3": 6.35, "volume_Å3_per_atom": 12.89, "magnetic_order": "none", "dimensions_of_bonding": 3, "is_polar": false, "nearest_neighbours_Å": {"Ni–Al": 2.56, "Ti–Cu": 2.56, "Ti–Ni": 2.56}, "neighbours": {"Ti": "4 Ni at 2.56 Å, 4 Cu at 2.56 Å and 6 Al at 2.95 Å", "Ni": "4 Ti at 2.56 Å, 4 Al at 2.56 Å and 6 Cu at 2.95 Å", "Cu": "4 Ti at 2.56 Å, 4 Al at 2.56 Å and 6 Ni at 2.95 Å", "Al": "4 Ni at 2.56 Å, 4 Cu at 2.56 Å and 6 Ti at 2.95 Å"}, "lowest_mixture_of_other_formulas": [{"formula": "Cu2TiAl", "space_group": "Fm-3m", "share_of_atoms": 0.5, "formation_energy_eV_per_atom": -0.337, "structure_is_from": "the Materials Project"}, {"formula": "Ni2TiAl", "space_group": "Fm-3m", "share_of_atoms": 0.5, "formation_energy_eV_per_atom": -0.636, "structure_is_from": "the Materials Project"}], "energy_above_that_mixture_meV_per_atom": -16}, "structure": {"cell": {"a": 5.909}, "sites": [["Ti", "4a", 0, 0, 0], ["Ni", "4c", 0.25, 0.25, 0.25], ["Cu", "4d", 0.75, 0.75, 0.75], ["Al", "4b", 0.5, 0.5, 0.5]], "relaxed_in": "r²SCAN", "before_relaxation": {"source": "a calculated one from the Alexandria database", "space_group": "F-43m", "cell": {"a": 5.96}, "sites": [["Ti", "4a", 0, 0, 0], ["Ni", "4c", 0.25, 0.25, 0.25], ["Cu", "4d", 0.75, 0.75, 0.75], ["Al", "4b", 0.5, 0.5, 0.5]]}}, "notes_on_the_results": {"notes": ["The relaxed crystal is itself among the listed phases, one from Alexandria.", "No lower state came from starting with parallel or opposed spins."]}, "run_times": {"relaxation_and_ground_state": ["The learned potential PET-OMat, first guess at the structure, which DFT may not use (4 atoms): 8 s on 4 vCPUs (AMD EPYC).", "r²SCAN single point, 8 runs: from 5 s (4 atoms, 864 k-points, light settings) to 22 s (8 atoms, 432 k-points, spin-polarised, light settings) on 4 vCPUs (Intel Xeon), summing to 87 s.", "r²SCAN relaxation, 2 runs (4 atoms, 4 steps): 17 s (9×9×9 k-mesh) and 24 s (16×16×16 k-mesh) on 4 vCPUs (Intel Xeon).", "r²SCAN single point with band energies (4 atoms, 1,024 k-points, bands at 145 k-points): 14 s on 4 vCPUs (Intel Xeon).", "Together these used 10 vCPU-minutes."]}}